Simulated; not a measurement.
{"formula": "AgIBr4", "space_group": "C2/c", "property": "relaxed structure and formation energy", "method": {"name": "r²SCAN+rVV10", "program": "dft", "known_error": "On layered crystals in our tests, it missed measured formation enthalpies by 0.08 eV per atom and volumes by 1.9% on average. Its competing phases and elements may have used any of our builds. Put on one zero, their energies agreed within 0.13 meV per atom in nine of ten, but about one magnetic run in fifty ended in another state."}, "notes": ["The values with spin–orbit coupling rest on a further run, with no atom moved. All the others leave it out.", "The hull is built from a list of measured and predicted phases of these elements, in the same method. Most of those were relaxed by a learned potential and then loosely by DFT, which in a few left the potential's cell as it was.", "In our tests the cohesive energies of 22 transition metals missed by 0.4 eV per atom on average, and a compound carries its elements' errors in proportion.", "A label such as Br1 counts that element's sites, in the structure's order.", "The formation energy is relative to fcc Ag, solid I₂ and solid Br₂.", "r²SCAN+rVV10 puts Cu's and Ag's filled d levels too high, so such a compound's gap is typically 1 to 2 eV too narrow, and can close."], "values": {"formation_energy_eV_per_atom": -0.163, "energy_above_hull_meV_per_atom": 20, "cohesive_energy_eV_per_atom": 1.92, "band_gap_eV": 1.65, "gap_is_direct": false, "least_direct_gap_eV": 1.7, "density_g_per_cm3": 4.7, "volume_Å3_per_atom": 32.65, "magnetic_order": "none", "formation_energy_with_spin_orbit_eV_per_atom": -0.161, "band_gap_with_spin_orbit_eV": 1.62, "least_direct_gap_with_spin_orbit_eV": 1.65, "dimensions_of_bonding": 2, "is_polar": false, "nearest_neighbours_Å": {"Ag–Br": 2.69, "I–Br": 2.71}, "neighbours": {"Ag": "4 Br (2 at 2.69 and 2 at 2.70 Å) [AgBr₄ tetrahedron, angles 91 to 119°]", "I": "4 Br at 2.71 Å [IBr₄ square]", "Br1": "1 Ag at 2.70 Å and 1 I at 2.71 Å (Ag–Br–I 98°)", "Br2": "1 Ag at 2.69 Å and 1 I at 2.71 Å (Ag–Br–I 98°)"}, "lowest_mixture_of_other_formulas": [{"formula": "IBr3", "space_group": "P-1", "share_of_atoms": 0.556, "formation_energy_eV_per_atom": -0.043, "structure_is_by_analogy": true}, {"formula": "Ag3Br4", "space_group": "C2/m", "share_of_atoms": 0.389, "formation_energy_eV_per_atom": -0.397, "structure_is_by_analogy": true}, {"formula": "IBr", "space_group": "Cmcm", "share_of_atoms": 0.056, "formation_energy_eV_per_atom": -0.07, "structure_is_from": "the Materials Project"}], "energy_above_that_mixture_meV_per_atom": 20}, "structure": {"cell": {"a": 7.306, "b": 14.763, "c": 7.266, "beta": 88.84}, "sites": [["Ag", "4e", 0, 0.253, 0.25], ["I", "4e", 0, 0.8749, 0.25], ["Br", "8f", 0.1929, 0.125, 0.0639], ["Br", "8f", 0.1827, 0.3757, 0.4501]], "relaxed_in": "r²SCAN+rVV10", "before_relaxation": {"source": "a calculated one from the Alexandria database", "space_group": "C2/c", "cell": {"a": 8, "b": 15.708, "c": 7.918, "beta": 91.56}, "sites": [["Ag", "4e", 0, 0.249, 0.25], ["I", "4e", 0, 0.8665, 0.25], ["Br", "8f", 0.1588, 0.1318, 0.0589], ["Br", "8f", 0.1986, 0.3684, 0.4019]]}}, "notes_on_the_results": {"notes": ["DFT reaches this structure both by itself and after a learned potential has taken the relaxation's first steps. No distortion of lower symmetry was looked for, except any that an order of spins or orbitals brings, so the crystal may be unstable against one.", "Through its 4 Br, Ag shares corners with 4 I. Through its 4 Br, I shares corners with 4 Ag.", "The strongest bonds, judged by their lengths, form layers, and the shortest contact between those is Br–Br at 3.79 Å.", "Another structure of this formula, one built by analogy with a form of AgAuCl₄, in space group C2/c too but with its atoms arranged differently, lies 14 meV per atom below the crystal. That structure has a formation energy of −0.176 eV per atom and 31.4 Å³ per atom, and is listed with 12 atoms in its primitive cell. On its own mesh of k-points, that structure's gap is 1.3 eV in r²SCAN+rVV10.", "No moments survive from a start with parallel spins.", "The band gap is indirect, from the zone-boundary point k = (0.5, 0.5, 0.5) to a point near k = (0.08, 0, 0.5). The least direct gap lies at a point near k = (0.42, 0.22, 0.06). Here k is in the reciprocal axes of the conventional cell."]}, "run_times": {"relaxation_and_ground_state": ["The learned potential PET-MAD, first guess at the structure, which DFT may not use (12 atoms): 16 s on 4 vCPUs (AMD EPYC).", "r²SCAN+rVV10 single point, 3 runs (12 atoms): from 9 s (16 k-points) to 11 s (3×3×3 k-mesh, spin-polarised) on 4 vCPUs, summing to 30 s.", "r²SCAN+rVV10 relaxation, 3 runs (12 atoms): from 8 s (96 k-points, 2 steps) to 9 s (16 k-points, 6 steps) on 16 vCPUs (AMD EPYC), summing to 26 s.", "r²SCAN+rVV10 relaxation (12 atoms, 16 k-points, 4 steps): 12 s on 4 vCPUs (Intel Xeon).", "r²SCAN+rVV10 single point with band energies, 4 runs (12 atoms, 32 k-points): from 7 s (bands at 40 k-points) to 9 s (bands at 61 k-points) on 16 vCPUs (AMD EPYC), summing to 32 s.", "r²SCAN+rVV10+SOC single point with band energies (12 atoms, 16 k-points, bands at 14 k-points): 10 s on 16 vCPUs (AMD EPYC).", "Together these used 22 vCPU-minutes."]}}